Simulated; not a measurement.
{"formula": "La2CoMnO6", "space_group": "R-3", "property": "electric field gradients and quadrupole couplings", "method": {"name": "r²SCAN+U (U = 2.3 eV on Co and 1.7 eV on Mn)", "program": "dft", "known_error": "In our tests on 74 crystals, none a known magnet or with a U, 83 quadrupole couplings lay typically 10% from the measured ones, but small ones can be far off, and in four salts with nearly degenerate d orbitals Fe's Mössbauer splittings were mostly 1.6 to 3 times too large."}, "notes": ["The gradients are for atoms at rest. Vzz is the tensor's principal value of largest size. A coupling is the size of eQVzz/h, for the isotope's tabulated quadrupole moment Q (Stone, IAEA, INDC(NDS)-0833, 2021).", "The gradients are those of the magnetic state, whose order, uneven filling of the orbitals or slight distortion can give a site a gradient or an asymmetry that the structure's symmetry forbids. Where it makes a site's atoms differ, the largest is given. An NQR line leaves out the hyperfine field of that order, which would split it.", "The remaining notes are on the crystal's structure and ground state.", "In our tests on oxides, the gap in r²SCAN with a U missed measured ones by 0.5 eV on average, and was about as often too wide as too narrow.", "r²SCAN+U can choose the wrong magnetic order, or give one to a crystal that really has none."], "caution": "The crystal's structure or ground state is in some doubt; see the notes after the results.", "values": {"sites": {"La": {"Vzz_1e21_V_per_m2": 8.7, "asymmetry": 0.0, "isotope": "139La", "quadrupole_coupling_size_MHz": 43.3, "highest_NQR_line_MHz": 9.28}, "Co": {"Vzz_1e21_V_per_m2": 10.3, "asymmetry": 0.0, "Vzz_axis": "along c", "isotope": "59Co", "quadrupole_coupling_size_MHz": 105, "highest_NQR_line_MHz": 22.4}, "Mn": {"Vzz_1e21_V_per_m2": 0.24, "asymmetry": 0.0, "isotope": "55Mn", "quadrupole_coupling_size_MHz": 1.92, "highest_NQR_line_MHz": 0.576}, "O": {"Vzz_1e21_V_per_m2": 6.63, "asymmetry": 0.25, "isotope": "17O", "quadrupole_coupling_size_MHz": 4.1, "highest_NQR_line_MHz": 1.22}}}, "structure": {"cell": {"a": 5.541, "c": 13.311}, "sites": [["La", "6c", 0, 0, 0.2511], ["Co", "3a", 0, 0, 0], ["Mn", "3b", 0, 0, 0.5], ["O", "18f", 0.0142, 0.444, 0.2481]], "relaxed_in": "r²SCAN+U (U = 2.3 eV on Co and 1.7 eV on Mn)", "starting_structure": "a calculated one from the Open Quantum Materials Database"}, "ground_state": {"method": "r²SCAN+U", "program": "dft", "energy_above_hull_meV_per_atom": 0, "magnetic_order": "ferromagnetic"}, "notes_on_the_results": {"notes": ["By Löwdin's projections, Co's d orbitals hold 7.21 electrons, and dxy + dx²−y² − (dxz + dyz)/2 − dz² is +0.36, with z along the axis of Vzz. These counts move charge from anions to cations, so they compare only between sites with like neighbours, and to about 0.03 electron. A positive imbalance makes Vzz more positive, but uneven p orbitals, which aren't counted, often outweigh it.", "The remaining notes are on the crystal's structure and ground state.", "The electrons with a U may settle in several states, and this is the lowest that a search found in this cell."]}, "run_times": {"this_property": ["r²SCAN+U single point with electric field gradients (10 atoms, 8×8×8 k-mesh, spin-polarised): 29 s on 16 vCPUs (AMD EPYC).", "r²SCAN+U single point (10 atoms, 8×8×8 k-mesh, spin-polarised): 29 s on 16 vCPUs (AMD EPYC).", "Together these used 15 vCPU-minutes."]}}